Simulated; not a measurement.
{"formula": "LiTlZrCl6", "space_group": "P-31c", "property": "relaxed structure and formation energy", "method": {"name": "r²SCAN+rVV10", "program": "our DFT code"}, "notes": ["A learned potential took the relaxation's first steps, and DFT finished it. No distortion of lower symmetry was looked for, except any that an order of spins or orbitals brings, so the crystal may be unstable against one.", "The values with spin–orbit coupling rest on a further run, with no atom moved. All the others leave it out. In our tests on six compounds, our DFT code and VASP differed by 0.01 eV per atom on average in the coupling's effect on the formation energy.", "The hull is built from a list of measured and predicted phases of these elements, in the same method. Most of those were relaxed by a learned potential and then loosely by DFT, which in a few left the potential's cell as it was.", "In our tests the cohesive energies of 22 transition metals missed by 0.4 eV per atom on average, and a compound carries its elements' errors in proportion.", "Without spin–orbit coupling, which lowers free atoms of Tl, Pb, Bi and Po, the cohesive energy is too high.", "Our list of phases has no other structure of this formula, so none was compared.", "The gap of a halide in r²SCAN+rVV10 is typically 25 to 35% too narrow, by our tests."], "structure": {"cell": {"a": 6.547, "c": 13.529}, "sites": [["Li", "2c", "1/3", "2/3", 0.25], ["Tl", "2b", 0, 0, 0], ["Zr", "2d", "2/3", "1/3", 0.25], ["Cl", "12i", 0.0078, 0.3799, 0.6437]], "relaxed_in": "r²SCAN+rVV10", "before_relaxation": {"source": "a calculated one from the Alexandria database", "space_group": "P-31c", "cell": {"a": 6.677, "c": 14.066}, "sites": [["Li", "2c", "1/3", "2/3", 0.25], ["Tl", "2b", 0, 0, 0], ["Zr", "2d", "2/3", "1/3", 0.25], ["Cl", "12i", 0.0118, 0.3807, 0.6475]]}}, "values": {"formation_energy_eV_per_atom": -1.965, "energy_above_hull_meV_per_atom": 31, "cohesive_energy_eV_per_atom": 3.95, "band_gap_eV": 3.08, "gap_is_direct": false, "least_direct_gap_eV": 3.26, "density_g_per_cm3": 3.41, "volume_Å3_per_atom": 27.91, "magnetic_order": "none", "formation_energy_with_spin_orbit_eV_per_atom": -1.944, "band_gap_with_spin_orbit_eV": 3.03, "least_direct_gap_with_spin_orbit_eV": 3.2, "dimensions_of_bonding": 3, "is_polar": false, "nearest_neighbours_Å": {"Zr–Cl": 2.48, "Li–Cl": 2.54, "Tl–Cl": 3.14}, "neighbours": {"Li": "6 Cl at 2.54 Å [LiCl₆ octahedron, angles 81 to 98°]", "Tl": "6 Cl at 3.14 Å [TlCl₆ octahedron, angles 86 to 94°]", "Zr": "6 Cl at 2.48 Å [ZrCl₆ octahedron, angles 84 to 98°]", "Cl": "1 Zr at 2.48 Å, 1 Li at 2.54 Å and 1 Tl at 3.14 Å"}, "shortest_distances_of_other_pairs_Å": {"Li–Zr": 3.78}, "lowest_mixture_of_other_formulas": [{"formula": "Li2ZrCl6", "space_group": "P-31c", "share_of_atoms": 0.5, "formation_energy_eV_per_atom": -2.168, "structure_is_by_analogy": true}, {"formula": "Tl2ZrCl6", "space_group": "P2_1/c", "share_of_atoms": 0.5, "formation_energy_eV_per_atom": -1.823, "structure_is_from": "Alexandria"}], "energy_above_that_mixture_meV_per_atom": 31}, "notes_on_the_results": {"notes": ["Through its 6 Cl, Li shares edges with 3 Zr, and corners with 6 Tl. Through its 6 Cl, Tl shares corners with 6 Li and 6 Zr. Through its 6 Cl, Zr shares edges with 3 Li, and corners with 6 Tl.", "The formation energy is relative to bcc Li, hcp Tl, ω-Zr (lower in r²SCAN+rVV10 than its usual form) and Cl₂ molecules.", "No moments survive from a start with parallel spins.", "The band gap is indirect, from Γ to M. The least direct gap lies at Γ."], "on_the_method": {"known_error": "On compounds with a large volume per atom in our tests, it missed measured formation enthalpies by 0.06 eV per atom and volumes by 1.7% on average. Its competing phases and elements may have used any of our builds. Put on one zero, their energies agreed within 0.13 meV per atom in nine of ten, but about one magnetic run in fifty ended in another state."}}, "run_times": {"relaxation_and_ground_state": ["The learned potential PET-MAD, first guess at the structure, which DFT may not use (18 atoms): 9 s on 4 vCPUs (AMD EPYC).", "Our DFT code, r²SCAN+rVV10 single point, 2 runs (18 atoms): 9 s (18 k-points) and 27 s (32 k-points, spin-polarised) on 4 vCPUs (Intel Xeon).", "Our DFT code, r²SCAN+rVV10 relaxation, 3 runs (18 atoms): from 6 s (32 k-points, 2 steps) to 17 s (108 k-points, 2 steps) on 16 vCPUs (Intel Xeon), summing to 37 s.", "Our DFT code, r²SCAN+rVV10 single point with band energies, 2 runs (18 atoms, 32 k-points): 5 s (bands at 22 k-points) and 6 s (bands at 38 k-points) on 16 vCPUs.", "Our DFT code, r²SCAN+rVV10+SOC single point with band energies (18 atoms, 18 k-points, bands at 10 k-points): 14 s on 16 vCPUs (Intel Xeon).", "Together these used 20 vCPU-minutes."]}}